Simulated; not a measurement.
{"property": "binding energies and charge levels of a defect pair", "host": "α-quartz SiO₂", "formula": "SiO2", "space_group": "P3_221", "defect": "N on a site of O next to an interstitial Li", "symbol": "N_O–Li_i", "method": "The defects' values and the gaps are calculated by DFT, and not measured. The main ones are the hybrid HSE06's, with PBE0's and r²SCAN's beside them where those were obtained. The program is the DFT code, a plane-wave PAW code, at 420 eV, with one mean-value k-point in each supercell. In every functional the cell is held at r²SCAN's lattice, and the host's sites and the distances between them are r²SCAN's. At each charge r²SCAN relaxed many starts in the small cell (sites, bonds made or broken, spins and random moves), and the best of those in the main cell. HSE06 then relaxed the best few at the charges that might be stable, with further starts where a carrier might settle on one atom. PBE0, whose gap is wider, relaxed HSE06's lowest states again. Charged cells have Kumagai and Oba's correction (Phys. Rev. B 89, 195205), by our own code, with the static permittivity. Band edges are the perfect crystal's in the same functional, a hybrid's from a coarse mesh plus r²SCAN's change to a fine one, and they aren't shifted to the measured gap. As a check of the size, r²SCAN's lowest structures were relaxed again in the large cell. There is no spin–orbit coupling, dispersion term or vibrational energy. Each run's spin is collinear and fixed. Open shells with no net spin were tried only on dangling bonds in a covalent crystal, or where some moments had turned over by themselves. Holes on separate anions were mostly tried only with parallel spins, so their net spin is undecided.", "known_error": "Against 60 measured levels of pairs, most of them in Si and none a deep one in an oxide, this method's HSE06 missed by 0.09 eV on average and by at most 0.42, so close levels or spins may be in the wrong order, and 14 of the 60 came out metastable or at or beyond a band's edge. Against 18 measured binding energies HSE06 missed by 0.21 eV on average and by at most 0.74, nearly always binding too strongly. Other functionals' values weren't checked against measurements. Levels in wide-gap oxides and nitrides are probably less sure, since they move with the share of exact exchange. The large cell moved about 95% of r²SCAN's levels and bindings by 0.09 eV or less, though it tends to move a layered host's further. Searching 61 defects again, with three times the random moves, found a lower state in HSE06 for 5 of them, by 0.2 to 0.5 eV, and at 7 of 183 stable charges.", "definitions": "The two parts are nearest neighbours of their kinds of site, and an interstitial lies beside its partner or on an atom beside it. A binding energy is the separate parts' energy less the pair's, so it's positive where they attract. At a fixed charge the parts share it in the cheapest way that their counted states allow, which may leave a hole (h⁺) or an electron (e⁻) to the crystal. At a given Fermi level each has its own stable charge, and electrons come and go at that level. A neutral defect is the lowest of its neutral state and its charged ones with their carriers given to the crystal, at the band's edge or self-trapped. Each charge has the lowest sites, shape and spin that were found for it, so a level may join states on unlike sites. Levels are thermodynamic. Stable charges, structures and unlabelled values are HSE06's. A level at or just beyond an edge is of a localised state, and may lie inside the real gap, above all where HSE06's is too narrow. Another functional's values are for the same charges, from its own valence band, and may lie outside its own gap. They're left out where no such state was obtained in it, or its lowest isn't counted. A state isn't counted if a carrier has over 30% of its weight spread on the far half of the atoms, so shallow, hydrogen-like levels are missing, and such a donor or acceptor shows as charged across the gap. Nor is one in which the host breaks down at an extreme charge, by joining its anions with more holes than the parts bring or by further atoms leaving their sites, though most that have a milder charge's shape do count, as do most pairs with v_O at +2. Such states weren't searched in full. A state's energy is its cell's less the perfect cell's, with its electrons exchanged at the valence band's top and no reservoir for its atoms. Its nearest atoms are in Å from its middle. An atom's moment is the spin in its share of the cell, which can be a neighbour's dangling bond's. A small v is a vacancy.", "notes_with_values_in_HSE06_unless_they_name_another_method": ["Some of these results are doubtful; see the notes after them."], "band_gap_eV": {"HSE06": 7.78, "PBE0": 8.55, "r2SCAN": 6.6}, "binding_energies": {"at_fixed_charge": [{"reaction": "N_O(0) + Li_i(+1) → N_O–Li_i(+1)", "binding_eV": {"HSE06": 0.14, "PBE0": 0.14, "r2SCAN": 0.15, "r2SCAN_in_the_large_cell": 0.15}}, {"reaction": "N_O(-1) + Li_i(+1) → N_O–Li_i(0)", "binding_eV": {"HSE06": 1.57, "PBE0": 1.57, "r2SCAN": 1.54, "r2SCAN_in_the_large_cell": 1.54}}, {"reaction": "N_O(-1) + Li_i(-1) → N_O–Li_i(-2)", "binding_eV": {"HSE06": -0.11, "PBE0": -0.11, "r2SCAN": -0.13, "r2SCAN_in_the_large_cell": -0.14}}], "by_fermi_level_in_HSE06": [{"fermi_level": "the valence band's top", "reaction": "N_O(+1) + Li_i(+1) + e⁻ → N_O–Li_i(+1)", "binding_eV": {"HSE06": -1.17}}, {"fermi_level": "mid-gap", "reaction": "N_O(-1) + Li_i(+1) → N_O–Li_i(0)", "binding_eV": {"HSE06": 1.57}}, {"fermi_level": "the conduction band's bottom", "reaction": "N_O(-1) + Li_i(-1) → N_O–Li_i(-2)", "binding_eV": {"HSE06": -0.11}}], "between_neutral_defects_in_HSE06": {"binding_eV": {"HSE06": 5.26}, "with_their_carriers_in_the_crystal": []}}, "stable_charges_in_HSE06": [1, 0, -2], "charge_transition_levels": [{"transition": "(+1/0)", "above_valence_band_eV": {"HSE06": 2.32, "PBE0": 2.72, "r2SCAN": 1.51, "r2SCAN_in_the_large_cell": 1.51}, "below_conduction_band_in_HSE06_eV": 5.46}, {"transition": "(0/-2)", "above_valence_band_eV": {"HSE06": 7.6, "PBE0": 8.0, "r2SCAN": 6.72, "r2SCAN_in_the_large_cell": 6.73}, "below_conduction_band_in_HSE06_eV": 0.18}], "levels_of_metastable_charges_between": [{"transition": "(-1/-2)", "above_valence_band_eV": {"HSE06": 7.03, "r2SCAN": 6.22}, "below_conduction_band_in_HSE06_eV": 0.75}], "parts_alone": {"N_O": {"stable_charges_in_HSE06": [1, 0, -1], "charge_transition_levels": [{"transition": "(+1/0)", "above_valence_band_eV": {"HSE06": 1.32, "PBE0": 1.71, "r2SCAN": 0.52, "r2SCAN_in_the_large_cell": 0.52}, "below_conduction_band_in_HSE06_eV": 6.47}, {"transition": "(0/-1)", "above_valence_band_eV": {"HSE06": 3.74, "PBE0": 4.14, "r2SCAN": 2.9, "r2SCAN_in_the_large_cell": 2.91}, "below_conduction_band_in_HSE06_eV": 4.04}]}, "Li_i": {"stable_charges_in_HSE06": [1, -1], "charge_transition_levels": [{"transition": "(+1/-1)", "above_valence_band_eV": {"HSE06": 6.76, "PBE0": 7.16, "r2SCAN": 5.89, "r2SCAN_in_the_large_cell": 5.89}, "below_conduction_band_in_HSE06_eV": 1.02}], "levels_of_metastable_charges_between": [{"transition": "(+1/0)", "above_valence_band_eV": {"HSE06": 7.43, "r2SCAN": 6.48}, "below_conduction_band_in_HSE06_eV": 0.35}, {"transition": "(0/-1)", "above_valence_band_eV": {"HSE06": 6.1, "r2SCAN": 5.29}, "below_conduction_band_in_HSE06_eV": 1.69}]}}, "states": [{"method": "HSE06", "charge": 3, "stable_for_fermi_levels_eV": null, "net_spin_μB": 1, "structure": "One O lies between the sites, with 1 N at 1.30 Å, 1 Li at 1.83 Å, 2 Si at 2.48 to 2.67 Å and 5 O at 2.91 to 3.18 Å. One Si lies between the sites, with 3 O at 1.57 to 1.76 Å and 1 N at 1.76 Å. One N lies 0.36 Å from a 2-fold site of O, with 1 O at 1.30 Å and 2 Si at 1.76 to 1.77 Å. One Li lies between the sites, with 5 O at 1.83 to 2.34 Å and 1 Si at 2.60 Å. A 2-fold site of O is empty, 1.61 Å from the O, 3.11 Å from the Si and 2.71 Å from the N. A 4-fold site of Si is empty, 1.30 Å from the O, 1.51 Å from the Si and 1.54 Å from the N. The two empty sites are 1.62 Å apart. Its largest moments, in μB, are 0.46 on O and 0.46 on N.", "energy_eV": {"HSE06": -23.067}, "of_which_Kumagai_Oba_correction_eV": 3.11}, {"method": "HSE06", "charge": 2, "stable_for_fermi_levels_eV": null, "net_spin_μB": 2, "structure": "One N lies 0.30 Å from a 2-fold site of O, with 2 Si at 1.81 to 1.82 Å. One Li lies between the sites, with 5 O at 1.96 to 2.36 Å and 1 Si at 2.51 Å. Those two atoms are 2.73 Å apart. Its largest moments, in μB, are 1.73 on N.", "energy_eV": {"HSE06": -23.846}, "of_which_Kumagai_Oba_correction_eV": 1.522}, {"method": "HSE06", "charge": 1, "stable_for_fermi_levels_eV": [0.0, 2.32], "net_spin_μB": 1, "structure": "One Li lies between the sites, with 3 O at 1.94 to 1.99 Å, 1 N at 2.00 Å and 2 Si at 2.58 Å. One N lies on a 2-fold site of O, with 2 Si at 1.72 to 1.73 Å and 1 Li at 2.00 Å. Those two atoms are 2.00 Å apart. Its largest moments, in μB, are 0.87 on N.", "energy_eV": {"HSE06": -24.282}, "of_which_Kumagai_Oba_correction_eV": 0.406, "nearest_atoms": ["Li -0.72 0.57 0.40", "N 0.72 -0.57 -0.40", "Si 1.86 0.54 0.26", "Si 0.72 -1.81 -1.60", "O -2.26 -0.17 1.34", "O 0.83 1.64 0.91", "O -2.20 1.16 -0.77"], "next_state_found": {"method": "HSE06", "higher_by_eV": {"HSE06": 0.08}, "net_spin_μB": 1, "structure": "One N lies on a 2-fold site of O, with 2 Si at 1.71 to 1.72 Å and 1 Li at 2.01 Å. One Li lies between the sites, with 3 O at 1.95 to 1.99 Å, 1 N at 2.01 Å and 1 Si at 2.56 Å. Those two atoms are 2.01 Å apart. Its largest moments, in μB, are 0.86 on N."}}, {"method": "HSE06", "charge": 0, "stable_for_fermi_levels_eV": [2.32, 7.6], "net_spin_μB": 0, "structure": "One N lies on a 2-fold site of O, with 2 Si at 1.63 Å and 1 Li at 1.91 Å. One Li lies between the sites, with 1 N at 1.91 Å, 3 O at 1.99 to 2.02 Å and 2 Si at 2.51 to 2.60 Å. Those two atoms are 1.91 Å apart.", "energy_eV": {"HSE06": -21.963}, "of_which_Kumagai_Oba_correction_eV": 0, "nearest_atoms": ["N 0.11 0.77 0.55", "Li -0.11 -0.77 -0.55", "Si 1.15 1.40 -0.54", "Si -1.33 1.11 1.24", "O 0.03 -2.66 0.08", "O -1.81 -1.58 -1.23", "O 1.21 0.20 -1.72"]}, {"method": "HSE06", "charge": -1, "stable_for_fermi_levels_eV": null, "net_spin_μB": 1, "structure": "One Li lies between the sites, with 3 O at 1.85 to 2.10 Å, 1 N at 1.89 Å and 1 Si at 2.51 Å. One N lies on a 2-fold site of O, with 2 Si at 1.62 to 1.63 Å and 1 Li at 1.89 Å. Those two atoms are 1.89 Å apart. Its largest moments, in μB, are 0.50 on Si and 0.12 on O.", "energy_eV": {"HSE06": -13.788}, "of_which_Kumagai_Oba_correction_eV": 0.284}, {"method": "HSE06", "charge": -2, "stable_for_fermi_levels_eV": [7.6, 7.78], "net_spin_μB": 0, "structure": "One Si lies between the sites, with 3 O at 1.70 to 1.75 Å. One Li lies between the sites, with 3 O at 1.75 to 2.01 Å and 1 N at 1.99 Å. One N lies on a 2-fold site of O, with 2 Si at 1.62 Å and 1 Li at 1.99 Å. A 4-fold site of Si is empty, 1.53 Å from the Si, 1.63 Å from the Li and 3.53 Å from the N.", "energy_eV": {"HSE06": -6.756}, "of_which_Kumagai_Oba_correction_eV": 1.277, "nearest_atoms": ["Si -1.83 0.82 -0.30", "Li 0.55 -0.48 -0.09", "N 1.88 -0.58 1.38", "O -0.26 1.35 0.06", "Si 1.84 0.48 2.61", "Si 2.92 -1.71 0.83", "O -1.41 -0.87 -0.09", "O -1.77 0.85 -2.00", "O 1.11 -0.53 -1.74"], "next_state_found": {"method": "HSE06", "higher_by_eV": {"HSE06": 0.05}, "net_spin_μB": 0, "structure": "One Si lies between the sites, with 3 O at 1.63 to 1.72 Å and 1 Si at 2.53 Å. One Li lies between the sites, with 2 O at 1.74 to 2.14 Å and 1 N at 2.00 Å. One N lies on a 2-fold site of O, with 2 Si at 1.63 Å and 1 Li at 2.00 Å. A 4-fold site of Si is empty, 1.48 Å from the Si, 2.06 Å from the Li and 4.02 Å from the N."}}], "search": {"charges_tried": [-4, -3, -2, -1, 0, 1, 2, 3, 4], "r2SCAN_relaxations_in_the_small_cell": 482, "r2SCAN_relaxations_in_the_main_cell": 55, "HSE06_relaxations": 21}, "host_crystal": {"lattice": "relaxed in r²SCAN", "primitive_cell_Å": ["4.9208 0.0000 0.0000", "-2.4604 4.2615 0.0000", "0.0000 0.0000 5.4165"], "atoms_Å": ["Si 2.3079 0.0000 3.6110", "Si -1.1539 1.9987 1.8055", "Si 1.3064 2.2628 0.0000", "O -1.0889 3.1153 2.9720", "O 0.3069 1.7608 1.1665", "O 0.7820 3.6469 4.7775", "O 3.2424 0.6146 2.4444", "O 1.3715 1.1462 4.2499", "O 2.7673 2.5007 0.6389"], "static_permittivity_in_r2SCAN_xx_yy_zz": [4.4, 4.4, 4.6], "supercells": {"small": {"atoms": 72, "nearest_image_Å": 10.1}, "main": {"atoms": 144, "nearest_image_Å": 13, "matrix": [[-2, 1, 0], [-2, -3, 0], [2, 1, 2]], "k_point": [0.23, -0.23, -0.25]}, "large": {"atoms": 288, "nearest_image_Å": 16.9}}}, "notes_on_the_results": {"notes_with_values_in_HSE06_unless_they_name_another_method": ["N_O–Li_i(-2) has more of the host's atoms off their sites than at 0, so its further carriers may be held by the rearranged host as much as by the defect.", "N_O–Li_i(-2) has more electrons than such parts usually hold, near the conduction band, so some may be the host's own.", "Li_i(-1) has more of the host's atoms off their sites than at +1, so its further carriers may be held by the rearranged host as much as by the defect."]}, "run_times": ["search of many r²SCAN relaxations, four at a time, in the small cell, 12 runs (72 to 73 atoms): 457 to 1,389 s each on 16 vCPUs (AMD EPYC).", "r²SCAN relaxation, in the main cell, 56 runs: 29 to 393 s each on 8 vCPUs (AMD EPYC, Intel Xeon).", "HSE06 band edges, in the primitive cell (9 atoms): 14 s on 32 vCPUs (AMD EPYC).", "r²SCAN band edges, in the primitive cell, 2 runs (9 atoms): 5 to 16 s each on 32 vCPUs (AMD EPYC).", "HSE06 relaxation, in the main cell, 22 runs: 5 to 18 s each on one H100.", "HSE06 relaxation, in the main cell, which ended unfinished: 22 s on one H100.", "r²SCAN relaxation, in the large cell: 27 s on 32 vCPUs (AMD EPYC).", "r²SCAN relaxation, in the large cell, 3 runs: 5 to 8 s each on one H100.", "PBE0 relaxation, in the main cell, 4 runs: 5 to 7 s each on one H100.", "PBE0 band edges, in the primitive cell (9 atoms): 12 s on 32 vCPUs (AMD EPYC)."]}